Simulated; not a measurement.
{"formula": "Ag4S2F3", "space_group": "C2/c", "property": "Bader charges", "method": {"name": "r²SCAN, with Bader's analysis of the density", "program": "our DFT code", "known_error": "In our tests on over 100 crystals, our DFT code's and VASP's mean charges of an element differed by 0.01 e in the median, and by about 0.3 e at most, in perchlorates, where our DFT code's match a calculation with all the electrons."}, "notes": ["A Bader charge is not an oxidation state: in a salt it's usually smaller, and in an alloy it also counts how the atoms share the space.", "Our own script averages the atoms' charges, and gives any maximum of the density on a bond between two like atoms of a non-metal or metalloid to those atoms.", "Electrons between the atoms, as in an electride, count as an atom's unless the density has a maximum there.", "The remaining notes are on the crystal's structure and ground state.", "r²SCAN puts Cu's and Ag's filled d levels too high, so such a compound's gap is typically 1 to 2 eV too narrow, and can close."], "structure": {"cell": {"a": 14.749, "b": 5.418, "c": 7.23, "beta": 95.37}, "sites": [["Ag", "8f", 0.0588, 0.2178, 0.4449], ["Ag", "8f", 0.1546, 0.2877, 0.851], ["S", "8f", 0.2167, 0.1145, 0.5652], ["F", "4e", 0, 0.8523, 0.25], ["F", "8f", 0.0866, 0.363, 0.1225]], "relaxed_in": "r²SCAN", "starting_structure": "a calculated one from the Alexandria database"}, "values": {"mean_charges_e": {"Ag": 0.69, "S": -0.26, "F": -0.75}, "mean_basin_volumes_Å3": {"Ag": 16.9, "S": 19.3, "F": 12.5}}, "ground_state": {"method": "r²SCAN", "program": "our DFT code", "energy_above_hull_meV_per_atom": 15, "magnetic_order": "none"}, "run_times": {"this_property": ["Our DFT code, r²SCAN single point with Bader charges (18 atoms, 360 k-points): 24 s on 16 vCPUs (AMD EPYC)."]}}